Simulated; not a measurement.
{"formula": "Sc4GeAs2Se", "space_group": "P2/m", "property": "electric field gradients and quadrupole couplings", "method": {"name": "r²SCAN", "program": "dft", "known_error": "In our tests on 74 crystals, 83 quadrupole couplings of various elements lay typically 10% from the measured ones, and within 25% four times in five, though small ones can be far off."}, "notes": ["The gradients are for atoms at rest. Vzz is the tensor's principal value of largest size. A coupling is the size of eQVzz/h, for the isotope's tabulated quadrupole moment Q (Stone, IAEA, INDC(NDS)-0833, 2021). A site's number counts its element's sites in the structure's order."], "caution": "Some of these results are doubtful; see the notes after them.", "values": {"sites": {"Sc1": {"Vzz_1e21_V_per_m2": -2.1, "asymmetry": 0.05, "isotope": "45Sc", "quadrupole_coupling_size_MHz": 11.2, "highest_NQR_line_MHz": 2.4}, "Sc2": {"Vzz_1e21_V_per_m2": 1.79, "asymmetry": 0.05, "isotope": "45Sc", "quadrupole_coupling_size_MHz": 9.5, "highest_NQR_line_MHz": 2.04}, "Ge": {"Vzz_1e21_V_per_m2": 2.01, "asymmetry": 0.75, "isotope": "73Ge", "quadrupole_coupling_size_MHz": 9.52, "highest_NQR_line_MHz": 1.51}, "As1": {"Vzz_1e21_V_per_m2": 0.44, "asymmetry": 0.56, "Vzz_axis": "at 47° to its shortest bond (to Sc)", "isotope": "75As", "quadrupole_coupling_size_MHz": 3.3, "highest_NQR_line_MHz": 1.74}, "As2": {"Vzz_1e21_V_per_m2": 0.89, "asymmetry": 0.09, "Vzz_axis": "towards a neighbouring Sc", "isotope": "75As", "quadrupole_coupling_size_MHz": 6.69, "highest_NQR_line_MHz": 3.35}, "Se": {"Vzz_1e21_V_per_m2": -1.94, "asymmetry": 0.04}}}, "structure": {"cell": {"a": 6.71, "b": 3.867, "c": 6.737, "beta": 109.24}, "sites": [["Sc", "2m", 0.2556, 0, 0.7598], ["Sc", "2n", 0.2519, 0.5, 0.2475], ["Ge", "1a", 0, 0, 0], ["As", "1e", 0.5, 0.5, 0], ["As", "1g", 0.5, 0, 0.5], ["Se", "1f", 0, 0.5, 0.5]], "relaxed_in": "r²SCAN", "starting_structure": "a calculated one from the Alexandria database"}, "ground_state": {"method": "r²SCAN", "program": "dft", "energy_above_hull_meV_per_atom": 15, "magnetic_order": "none"}, "notes_on_the_results": {"notes": ["By Löwdin's projections, As1's p orbital along the axis of Vzz holds 1.38 electrons, and the two across it 1.38 each on average; As2's p orbital along the axis of Vzz holds 1.39 electrons, and the two across it 1.38 each on average. These counts move charge from anions to cations, so they compare only between sites with like neighbours, and to about 0.03 electron. In our tests an imbalance of under 0.2 electron followed the gradient poorly.", "At Sc1, Sc2, Ge and Se, a coarser mesh of k-points may change the gradient by up to a quarter, or by 0.04 × 10²¹ V/m² where it is small."]}, "run_times": {"this_property": ["r²SCAN single point with electric field gradients, 2 runs (8 atoms): 16 s (1,056 k-points) and 31 s (2,448 k-points) on 16 vCPUs (AMD EPYC).", "r²SCAN single point (8 atoms, 560 k-points): 14 s on 16 vCPUs (AMD EPYC).", "Together these used 16 vCPU-minutes."]}}